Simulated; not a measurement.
{"formula": "BaO2", "space_group": "I4/mmm", "property": "relaxed structure and ground state", "method": {"name": "HSEsol", "program": "dft", "in_general": "The crystal is relaxed with density functional theory in a plane-wave PAW code, using HSEsol, a hybrid of PBEsol with a quarter of exact exchange at short range, with spin. DFT starts from a learned potential's guess (PET-MAD or PET-OMat) where that lies near the starting structure, and from the starting structure too where the guess goes far. A few collinear magnetic orders are tried wherever a moment survives, and the relaxation keeps the starting symmetry unless such an order lowers it. All this is at 0 K, for perfectly ordered crystals, without zero-point energy, spin–orbit coupling, a Hubbard U or long-range dispersion forces. Here r²SCAN relaxes each crystal first and searches its magnetic orders. HSEsol then relaxes it again on a coarser k-mesh, and its energy is corrected to the usual mesh by the change that r²SCAN shows between the two. In HSE06, where we tested it, that leaves an error of about 2 meV per atom in an insulator, and up to 20 in a metal. Where both functionals give a crystal no moments and a gap of over 0.15 eV, and r²SCAN shows that the coarser mesh displaces its structure, that is corrected in the same way.", "caveats": ["HSEsol keeps HSE06's screening length, which HSE06's authors chose partly by its agreement with 13 solids' measured band gaps, and this crystal may have been among them."]}, "values": {"volume_Å3_per_atom": 15.9, "density_g_per_cm3": 5.89, "formation_energy_eV_per_atom": -2.013, "band_gap_eV": 3.53, "least_direct_gap_eV": 3.53, "magnetic_order": "none"}, "structure": {"cell": {"a": 3.763, "c": 6.739}, "sites": [["Ba", "2a", 0, 0, 0], ["O", "4e", 0, 0, 0.3928]], "relaxed_in": "HSEsol", "starting_structure": "a measured one from the Crystallography Open Database", "before_relaxation": {"space_group": "I4/mmm", "cell": {"a": 3.811, "c": 6.822}, "sites": [["Ba", "2a", 0, 0, 0], ["O", "4e", 0, 0, 0.391]]}}, "measured": ["Measured at an unlisted temperature: a = 3.811 Å and c = 6.822 Å (Wong-Ng and Roth, Physica C Superconductivity, 1994; COD 9013413). The relaxed volume is 3.7% smaller. In the measured cell, the relaxed fractional coordinates put every atom within 0.02 Å of its measured place."], "notes_on_the_results": {"notes": ["Relaxed BaO₂: space group I4/mmm, 3 atoms in the primitive cell, 15.90 Å³ per atom, 5.89 g/cm³", "Neighbours: Ba has 10 O (2 at 2.65 and 8 at 2.76 Å). O has 1 O at 1.44 Å and 5 Ba (1 at 2.65 and 4 at 2.76 Å). The shortest Ba–Ba distance is 3.76 Å.", "Formation energy: −2.013 eV per atom, from bcc Ba (space group Im-3m) and O₂ molecules.", "Magnetism: no moments.", "r²SCAN had relaxed the crystal to 16.59 Å³ per atom.", "Band gap (HSEsol): 3.53 eV, direct, at the zone-boundary point k = (0, 0, 1). On this structure r²SCAN's gap is 2.55 eV, and direct. Here k is in the reciprocal axes of the conventional cell."]}, "run_times": {"this_calculation": ["The learned potential PET-MAD, first guess at the structure, which DFT may not use (3 atoms): 10 s on 4 vCPUs (AMD EPYC).", "r²SCAN single point, 4 runs (3 atoms): from 1 s (5×5×5 k-mesh) to 6 s (200 k-points, spin-polarised) on 4 vCPUs (Intel Xeon), summing to 15 s.", "r²SCAN relaxation (3 atoms, 200 k-points, 7 steps): 12 s on 4 vCPUs (Intel Xeon).", "HSEsol relaxation (3 atoms, 5×5×5 k-mesh, 6 steps): 68 s on 16 vCPUs (Intel Xeon).", "r²SCAN single point with band energies, 2 runs (3 atoms, 200 k-points): 2 s (bands at 3 k-points) and 3 s (bands at 105 k-points) on 4 vCPUs (Intel Xeon).", "HSEsol single point with band energies (3 atoms, 6×6×6 k-mesh, bands at 1 k-point): 9 s on 16 vCPUs (AMD EPYC).", "Together these used 23 vCPU-minutes."]}}